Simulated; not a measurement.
{"formula": "Ga2S3", "space_group": "Cmc2_1", "property": "refractive index and optical absorption", "method": {"name": "r²SCAN+rVV10 by independent particles, moved to HSE06's gap, without excitons, local fields, phonons or spin–orbit coupling", "program": "dft", "known_error": "In our tests on 54 crystals with direct gaps over 1.2 eV, it missed the refractive index measured below the gap by 3% on average, while Abbe numbers were about a quarter too high, and absorption near the edge was often only half the measured."}, "notes": ["Local fields would lower the index and the absorption most for light polarised perpendicular to its layers. In our tests on four layered semiconductors, that index less the one within the layers was 0.2 to 0.6 too high, so a large birefringence may be half the real one, and a small one many times too small or of the wrong sign.", "The onsets share the error of HSE06's gap. In our tests on 150 semiconductors to which it gave 1 to 4 eV, HSE06 missed the measured gap by 0.3 eV on average, and was up to about 1 eV too narrow in ionic ones.", "The remaining notes are on the crystal's structure and ground state.", "The gap in r²SCAN+rVV10 is typically 20 to 30% too narrow, by our tests."], "caution": "The crystal's structure or ground state is in some doubt; see the notes after the results.", "structure": {"cell": {"a": 3.632, "b": 18.583, "c": 5.93}, "sites": [["Ga", "4a", 0, 0.1191, 0], ["Ga", "4a", 0, 0.3314, 0.0551], ["S", "4a", 0, 0.1081, 0.3742], ["S", "4a", 0, 0.2259, 0.8], ["S", "4a", 0, 0.4327, 0.3348]], "relaxed_in": "r²SCAN+rVV10", "starting_structure": "a calculated one from the Alexandria database"}, "values": {"refractive_index_at_long_wavelengths": 2.56, "electronic_permittivity": 6.58, "refractive_index_at_589_nm": 2.73, "refractive_index_at_589_nm_by_polarisation": {"along a": 2.73, "along b": 2.64, "along c": 2.81}, "birefringence_at_long_wavelengths": 0.157, "birefringence_at_589_nm": 0.173, "abbe_number": null, "onset_of_direct_absorption_at_1_per_μm_eV": 2.79, "onset_above_band_gap_eV": 0.12, "onset_of_direct_absorption_at_10_per_μm_eV": 3.66, "direct_absorption_at_589_nm_per_μm": 0, "efficiency_of_an_ideal_solar_cell_0.5_μm_thick_by_direct_absorption_percent": 7.1}, "measured": ["Measured on Ga2S3 (γ, F-43m): electronic permittivity 5.8 (298 K, infrared reflectivity).", "Measured on Ga2S3 (β, monoclinic, Cc): size of the birefringence 0.0239 (single crystal)."], "ground_state": {"method": "r²SCAN+rVV10", "program": "dft", "energy_above_hull_meV_per_atom": 65, "magnetic_order": "none"}, "notes_on_the_results": {"notes": ["Every transition is moved up by 0.60 eV, which makes the least direct gap 2.73 eV, as in HSE06. The band gap in HSE06 is 2.66 eV, and without phonons nothing is absorbed between the two.", "The transition across r²SCAN+rVV10's least direct gap, at Γ, is allowed: its Kane energy 2|p|²/m is 1.83 eV, as a mean over polarisations (0.00 along a, 5.5 along b and 0.00 along c). Another strong transition lies only 0.13 eV higher, and isn't counted.", "Some polarisation reaches 1 per μm at 2.74 eV, and at 2.95 eV all of them do, a spread of 0.21 eV. By axis, it is first reached at 2.85 eV along a, 2.74 eV along b and 2.95 eV along c.", "Up to 10 eV, the mean ε₂, smoothed by 0.1 eV, has peaks of 9.5 at 5.5 eV, 12 at 7.1 eV and 11 at 7.7 eV.", "The mean index rises by 0.1551 from 656 to 486 nm, for an Abbe number of 11.1, which doesn't count, since the crystal absorbs at or near those wavelengths.", "Sunlight (AM1.5G) offers 4.4 mA/cm² above the band gap of 2.66 eV, of which a film 500 nm thick on a mirror, with no reflection at its front, absorbs 3.3 by direct transitions. With only the radiative loss of a perfect absorber with that gap, a film's efficiency would be 7.1%.", "The remaining notes are on the crystal's structure and ground state.", "The crystal lies 65 meV per atom above another structure of this formula, a measured one (COD 8101056) in space group Cc."]}, "run_times": {"this_property": ["HSE06 single point with band energies (10 atoms, 80 k-points, bands at 3 k-points): 27 s on 16 vCPUs (AMD EPYC).", "r²SCAN+rVV10 single point with independent-particle optics (10 atoms, 135 k-points, 83 bands, k·p interpolation between the k-points): 41 s on 4 vCPUs (AMD EPYC).", "r²SCAN+rVV10 single point with independent-particle optics (10 atoms, 135 k-points, 1 k-point for the optics, 17 empty bands): 25 s on 4 vCPUs (AMD EPYC).", "Together these used 12 vCPU-minutes."]}}